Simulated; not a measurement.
{"material": "amorphous Si₄₉Y₃₀B₂₁ oxide", "family": "silicate glasses and oxynitrides", "design": {"base": "Si", "second": "B", "second_percent": 21, "third": "Y", "third_percent": 30, "fourth": null, "fourth_percent": 0, "nitrogen": 0}, "nominal_atomic_percent": {"B": 7.65, "O": 63.57, "Si": 17.85, "Y": 10.93}, "method": "One cell of this glass, which learned potentials quenched from the melt and DFT then relaxed. One cell's values scatter about the glass's. Springs kept the hot anions from pairing. So fast a quench leaves more disorder than a real glass has, and the composition may really crystallise or unmix. VASP then calculated the cells in r²SCAN+rVV10 at one k-point, without spin. A learned potential proposes how the ions follow a strain or a field, and directions in which it slides are pinned. That can leave one cell's modulus a fifth too high. The moduli are Voigt's averages, an upper bound. Neighbours are counted within 1.32 times the cation's usual distance to its three nearest anions, and their means are over the cations. The mean bond length averages each kind of bond's median. The formation energy is from the elements' crystals and molecules, with no correction. The electrons' responses are plain r²SCAN's. The spectrum is of independent electrons on a finer mesh, with the empty bands raised by HSE06's shift. Tauc's line is fitted where α is 30,000 to 200,000 per cm, and no gap is given where it ends well below the cells' lowest transitions. The index is at 633 nm, from ε∞ in a finite field, with that spectrum's dispersion.", "check_against_measurements": {"summary": "Against measurements on dense films and bulk glasses of oxides and oxynitrides, this method's mean error, and its root-mean-square error in a change, were: density 1% low and 5% (45 cases); Young's modulus 18% low and 21% (29 cases); index 1% high and 3% (34 cases); dielectric constant κ 3% low and 37% (76 cases); Tauc gap 13% low and 23% (31 cases, and 1 with no value). Over amorphous materials of all sorts, they were 1% high and 2% for 50 bond lengths, and 1% high and 13% for 53 coordination numbers. No formation energy or thermal conductivity was compared.", "properties": {"density": {"bar": "met", "least_change_taken_as_resolved": "12%"}, "Young's modulus": {"bar": "missed, with an error in a change of 21% (23% among films), against a bar of 11% and 64% for predicting no change", "least_change_taken_as_resolved": "26%"}, "refractive index": {"bar": "missed, with an error in a change of 4.1% among films, against a bar of 3.5% and 19% for predicting no change", "least_change_taken_as_resolved": "7%"}, "dielectric constant κ": {"bar": "missed, with an error in a change of 37% (45% among films), against a bar of 15% and 90% for predicting no change", "least_change_taken_as_resolved": "57%"}, "Tauc gap": {"bar": "missed, with an error in a change of 23%, against a bar of 9% and 39% for predicting no change", "least_change_taken_as_resolved": "26%"}, "mean bond length": {"bar": "missed, with an error in a change of 2.7% among films, against a bar of 2% and 22% for predicting no change", "least_change_taken_as_resolved": "4%"}, "mean coordination number": {"bar": "missed, with an error in a change of 13% (15% among films), against a bar of 10% and 69% for predicting no change", "least_change_taken_as_resolved": "17%"}}}, "atoms_in_the_cell": {"B": 8, "O": 63, "Si": 18, "Y": 10}, "density_g_per_cm3": 3.083, "youngs_modulus_gpa": 66.52, "mean_coordination": 4.361, "mean_bond_length_angstrom": 1.841, "formation_energy_ev_per_atom": -3.124, "bulk_modulus_gpa": 51.11, "shear_modulus_gpa": 25.922, "failures": [], "structure_from_the_learned_potential": {"cubic_cell_side_angstrom": 11.009, "positions_angstrom": {"B": [[7.219, 6.162, 8.0], [9.983, 9.61, 2.949], [3.831, 1.044, 3.328], [4.991, 6.843, 0.107], [3.252, 8.531, 8.062], [10.851, 5.773, 6.684], [6.724, 3.74, 1.19], [5.627, 5.617, 2.212]], "O": [[9.649, 6.508, 3.8], [8.904, 9.462, 3.804], [1.34, 1.456, 0.628], [8.046, 8.966, 10.638], [1.784, 1.496, 5.826], [4.327, 6.599, 9.952], [6.009, 3.296, 5.453], [5.047, 5.822, 5.874], [0.763, 6.348, 5.915], [8.424, 6.294, 8.761], [9.712, 5.177, 6.191], [1.08, 3.982, 10.972], [9.892, 10.469, 1.931], [10.29, 2.948, 1.541], [8.662, 1.211, 8.328], [2.852, 9.246, 9.091], [5.314, 6.407, 3.261], [10.828, 2.46, 7.437], [8.346, 8.378, 6.256], [5.084, 5.797, 0.956], [9.577, 4.064, 3.718], [1.746, 6.419, 10.394], [0.501, 2.069, 3.634], [10.508, 2.016, 10.023], [5.573, 8.07, 0.278], [2.906, 6.839, 4.434], [1.833, 4.023, 5.011], [9.123, 3.824, 8.822], [10.964, 5.674, 8.073], [8.825, 1.619, 3.394], [4.076, 3.207, 7.038], [2.252, 2.121, 8.48], [3.452, 8.069, 2.291], [1.358, 9.314, 6.064], [7.29, 10.511, 5.299], [6.961, 4.981, 7.386], [6.62, 1.147, 9.947], [6.56, 7.321, 7.961], [2.959, 10.934, 3.339], [6.224, 1.742, 7.519], [7.754, 7.194, 1.54], [6.976, 10.213, 8.054], [9.996, 10.446, 6.086], [7.507, 5.338, 4.857], [2.843, 7.149, 7.954], [2.245, 9.958, 0.746], [6.628, 9.712, 1.789], [0.376, 5.972, 1.706], [6.432, 4.522, 2.352], [3.211, 2.245, 3.641], [7.848, 4.037, 0.563], [4.538, 0.893, 5.73], [10.575, 8.91, 8.188], [5.841, 2.712, 0.9], [4.774, 8.753, 4.474], [10.163, 5.654, 10.541], [4.285, 0.628, 10.978], [2.884, 4.749, 8.619], [4.49, 2.862, 9.69], [4.074, 8.997, 7.086], [0.91, 0.104, 7.879], [0.205, 9.056, 3.263], [5.078, 0.778, 2.9]], "Si": [[7.091, 0.755, 8.442], [2.918, 6.253, 9.316], [1.168, 1.602, 7.323], [8.709, 9.7, 5.424], [7.134, 8.49, 0.831], [0.191, 9.799, 7.04], [1.85, 2.542, 4.501], [5.334, 1.817, 10.661], [0.288, 2.6, 0.307], [9.682, 5.305, 9.002], [4.147, 7.5, 3.607], [3.476, 3.233, 8.535], [5.226, 2.185, 6.347], [6.318, 4.861, 5.861], [10.007, 2.605, 3.129], [0.684, 5.54, 0.202], [9.725, 2.353, 8.653], [9.103, 5.312, 4.706]], "Y": [[6.115, 8.747, 6.338], [8.484, 8.642, 8.632], [2.32, 0.063, 10.015], [1.034, 10.894, 2.143], [3.203, 10.19, 5.455], [8.984, 5.539, 1.681], [7.262, 0.204, 3.21], [0.801, 7.042, 3.7], [2.932, 5.525, 6.15], [4.326, 9.895, 1.546]]}}, "structure_relaxed_by_dft": {"cubic_cell_side_angstrom": 11.026, "positions_angstrom": {"B": [[7.213, 6.165, 7.978], [10.003, 9.623, 2.926], [3.854, 1.063, 3.352], [5.007, 6.873, 0.101], [3.264, 8.552, 8.062], [10.84, 5.79, 6.703], [6.764, 3.759, 1.158], [5.665, 5.64, 2.215]], "O": [[9.627, 6.514, 3.815], [8.936, 9.494, 3.802], [1.341, 1.458, 0.653], [8.095, 8.967, 10.659], [1.783, 1.518, 5.85], [4.31, 6.624, 9.98], [6.029, 3.239, 5.464], [5.006, 5.733, 5.866], [0.732, 6.379, 5.933], [8.408, 6.293, 8.774], [9.703, 5.189, 6.204], [1.059, 3.989, 10.997], [9.922, 10.488, 1.909], [10.303, 2.945, 1.56], [8.675, 1.198, 8.366], [2.905, 9.322, 9.067], [5.309, 6.384, 3.284], [10.834, 2.447, 7.459], [8.38, 8.42, 6.259], [5.129, 5.833, 0.956], [9.591, 4.068, 3.736], [1.729, 6.424, 10.418], [0.522, 2.096, 3.652], [10.526, 2.011, 10.052], [5.6, 8.105, 0.243], [2.9, 6.927, 4.443], [1.83, 4.057, 5.04], [9.129, 3.82, 8.848], [10.952, 5.683, 8.096], [8.878, 1.598, 3.438], [4.076, 3.157, 7.045], [2.24, 2.136, 8.507], [3.53, 8.085, 2.256], [1.363, 9.307, 6.073], [7.342, 10.568, 5.304], [6.949, 4.965, 7.39], [6.616, 1.15, 9.976], [6.573, 7.334, 7.896], [2.98, 10.961, 3.343], [6.227, 1.71, 7.536], [7.729, 7.207, 1.554], [6.984, 10.221, 8.093], [10.045, 10.479, 6.08], [7.492, 5.306, 4.864], [2.808, 7.177, 7.99], [2.26, 9.979, 0.755], [6.652, 9.743, 1.78], [0.356, 5.969, 1.726], [6.507, 4.559, 2.327], [3.222, 2.255, 3.684], [7.89, 4.039, 0.52], [4.546, 0.832, 5.745], [10.588, 8.921, 8.191], [5.855, 2.744, 0.892], [4.831, 8.769, 4.46], [10.159, 5.668, 10.565], [4.282, 0.652, 11.013], [2.894, 4.762, 8.626], [4.498, 2.876, 9.698], [4.082, 8.951, 7.051], [0.92, 0.095, 7.892], [0.205, 9.043, 3.236], [5.102, 0.805, 2.914]], "Si": [[7.103, 0.75, 8.478], [2.906, 6.265, 9.339], [1.165, 1.601, 7.348], [8.753, 9.738, 5.419], [7.15, 8.514, 0.823], [0.201, 9.814, 7.05], [1.857, 2.567, 4.535], [5.332, 1.838, 10.683], [0.281, 2.598, 0.323], [9.669, 5.309, 9.03], [4.177, 7.52, 3.602], [3.478, 3.238, 8.54], [5.228, 2.139, 6.36], [6.305, 4.815, 5.865], [10.037, 2.612, 3.153], [0.662, 5.549, 0.213], [9.735, 2.349, 8.683], [9.087, 5.308, 4.721]], "Y": [[6.144, 8.848, 6.356], [8.506, 8.645, 8.645], [2.315, 0.067, 10.048], [1.052, 10.905, 2.162], [3.204, 10.143, 5.426], [8.965, 5.549, 1.697], [7.284, 0.226, 3.207], [0.766, 7.033, 3.725], [2.908, 5.594, 6.159], [4.355, 9.933, 1.542]]}}, "run_times": ["melt and quench on the learned potential PET-MAD-S 1.6 (with VASP's single points, to correct its pressure), 6 runs (96 to 104 atoms): 2,963 to 4,777 s each on 4 vCPUs (AMD EPYC, Intel Xeon).", "r²SCAN+rVV10 relaxation in VASP, 6 runs (96 to 104 atoms): 396 to 766 s each on 16 vCPUs (AMD EPYC).", "r²SCAN response to a field in VASP, 4 runs (96 to 104 atoms): 1,281 to 2,019 s each on 16 vCPUs (AMD EPYC).", "r²SCAN+rVV10 force constants in VASP, 4 runs (96 to 104 atoms): 467 to 802 s each on 16 vCPUs (AMD EPYC).", "r²SCAN+rVV10 elastic constants in VASP, 6 runs (96 to 104 atoms): 717 to 1,275 s each on 16 vCPUs (AMD EPYC).", "HSE06 levels in VASP, 4 runs (96 to 104 atoms): 206 to 394 s each on 16 vCPUs (AMD EPYC, Intel Xeon).", "r²SCAN optical spectrum in VASP, 4 runs (96 to 104 atoms): 670 to 805 s each on 16 vCPUs (AMD EPYC, Intel Xeon).", "r²SCAN response to a field in VASP (again, by damped steps, as the Born charges had missed their sum rule) (99 atoms): 2,436 s on 16 vCPUs (AMD EPYC)."]}